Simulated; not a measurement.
{"formula": "La6SnGe", "space_group": "P4/mmm", "property": "orbital make-up of the electronic states", "method": {"name": "r²SCAN, with Löwdin's projections of the states", "program": "our DFT code", "known_error": "In our tests on 61 crystals, our DFT code and VASP agreed within 0.05 eV on a centre and 1 point on a share nine times in ten, but another choice of orbitals often changes a share by 10 to 60% of itself, and typically moves a centre by 0.1 eV, or by 0.3 for an early metal's d and 0.7 for a metal's p."}, "notes": ["Our DFT code projects the states on free atoms' orbitals, made orthogonal by Löwdin's method, and our own script averages over energy, so counts and shares are approximate.", "The values leave out spin–orbit coupling."], "caution": "The crystal's structure or ground state is in some doubt; see the notes after the results.", "values": {"filled_shells": null, "shares_at_the_fermi_level_percent": null}, "structure": {"cell": {"a": 4.964, "c": 9.946}, "sites": [["La", "1a", 0, 0, 0], ["La", "1b", 0, 0, 0.5], ["La", "4i", 0, 0.5, 0.2592], ["Sn", "1c", 0.5, 0.5, 0], ["Ge", "1d", 0.5, 0.5, 0.5]], "relaxed_in": "r²SCAN", "starting_structure": "a calculated one from the Alexandria database"}, "ground_state": {"method": "r²SCAN", "program": "our DFT code", "energy_above_hull_meV_per_atom": 82, "magnetic_order": "ferromagnetic", "kind_of_order_is_decided_in_this_method": false}, "notes_on_the_results": {"notes": ["A run for this analysis departs from the ground state's: a moment differs by 0.61 μB. So one of the two isn't converged, or they are in different states. For that reason its figures, which follow, don't count as the crystal's values. Filled states per atom, of the shells that this analysis covers, with their centre, and in brackets their mean energies around the 10% and the 90% mark: La 5d, 2.3 electrons at −1.26 eV (−3.86 to −0.18); La 4f, 0.1 electrons at −0.91 eV (−2.41 to −0.10); Sn 5s, 1.3 electrons at −7.10 eV (−7.27 to −6.70); Sn 5p, 2.9 electrons at −1.84 eV (−2.66 to −0.98); Ge 4s, 1.4 electrons at −7.92 eV (−8.08 to −7.55); Ge 4p, 2.9 electrons at −1.84 eV (−2.62 to −1.00). Energies are from the Fermi level, and states are counted down to −12 eV, or −17 for La 5d, Sn 5s, Sn 5p, Ge 4s and Ge 4p. A shell may have gaps between its marks, and a little weight in a distant band can pull either one far out. The d shell of La is wide enough to take in part of its neighbours' states, so its count can be too high. The f shell of La is empty in the free atom, so what is counted in it is mixed in from other states, and depends much on the projection.", "A run for this analysis departs from the ground state's: a moment differs by 0.61 μB. So one of the two isn't converged, or they are in different states. For that reason its figures, which follow, don't count as the crystal's values. States at the Fermi level, per eV and per atom of each element: La 5d 1.367, La 4f 0.167, Sn 5s 0.011, Sn 5p 0.382, Ge 4s 0.013 and Ge 4p 0.354. So the states there are 77% La 5d, 9% La 4f, 4% Sn 5p, 3% Ge 4p and 7% in other orbitals. The d shell of La is wide enough to take in part of its neighbours' states, so its share can be too high. The f shell of La is empty in the free atom, so its share depends much on the projection. All the states, of both spins, per eV and atom: 1.337 at the Fermi level. Below it they average 1.184 over 0.3 eV and 0.940 over 1.5 eV, and above it 1.150 and 1.308. Within 1.5 eV of the Fermi level, and averaged over about 0.1 eV, that density is highest (1.74) at +1.00 eV. It is lowest (0.65) at −1.00 eV.", "The remaining notes are on the crystal's structure and ground state.", "The magnetic order is undecided, since the lowest states are too close to rank with confidence. DFT often gives a metal weak moments that the real one lacks, so this one's may not be real."]}, "run_times": {"this_property": ["Our DFT code, r²SCAN single point with density of states, 2 runs (8 atoms, 1,183-point k-mesh for the density of states, spin-polarised): 40 s (196 k-points) and 87 s (726 k-points) on 16 vCPUs (AMD EPYC)."]}}